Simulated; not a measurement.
{"material": "amorphous B₀.₈Sc₀.₂O₁.₅ on GaAs", "family": "amorphous insulators on silicon, germanium and other cubic channels", "design": {"channel": "GaAs", "host": "B", "guest": "Sc", "share": 0.2, "nitrogen": 0}, "what": "one periodic stack of amorphous B₀.₈Sc₀.₂O₁.₅ and GaAs(001), with two interfaces", "formula": "Ga48Sc13As40B51O108", "method": "A stack is periodic, with two abrupt interfaces on GaAs(001), and has no native oxide, interlayer, hydrogen or fixed charge. Both of the channel's faces end in Ga. The insulator has just enough extra anions to take the electrons of the faces' cut bonds. The insulator was melted and quenched between the faces by the learned potential PET-MAD, with every mass set to 25 u, under restraints that keep the channel whole, its back bonds free of anions, the anions apart and the film unpolarised. Then r²SCAN relaxed it for up to about eight steps at one k-point, with the channel's inner planes held, and lined up the two sides by the potentials at their atoms. The insulator's edges are medians over 6 cells of the glass alone, which PET-MAD quenched and r²SCAN relaxed. They are from PBE0 with 1/ε∞ of exact exchange, in one snapshot of PET-MAD's zero-point and 300 K vibrations. The channel's edges are HSE06's at r²SCAN's lattice, with the valence edge raised as spin–orbit coupling raises r²SCAN's. The code is our DFT code, but for the channel's lattice and spin–orbit shift and the glass's ε∞, which are VASP's.", "check_against_measurements": {"summary": "This method failed its check, against internal photoemission from one group on 12 channels and photoemission from seven groups on silicon. Between channels, a change in the insulator's conduction edge over the channel's valence edge was 0.68 eV off (root mean square), where 0.5 was allowed and predicting no change gives 0.70. A change of insulator was 0.69 eV off for electrons, against 0.64, and 0.87 for holes, against 0.92. Without silica, both were about twice as far off as predicting no change. Against internal photoemission, the conduction edges of insulators other than silica lay 0.5 eV too low on silicon, on average, and 0.5 eV too high on germanium. Barriers for holes were 0.7 eV too high on average, and Al₂O₃'s and HfO₂'s on silicon 0.9 to 2.3 eV too high. Nine of the alloy channels weren't compared, SiGe among them. The channel's gap, which the barrier for electrons subtracts, is unchecked, as are the density, the permittivity and the bonds.", "properties": {}}, "caveats": ["The potential feels no long-range field, and it sets where the ions near the interface end up, and so the interface's dipole. Melting eight pairs again in r²SCAN moved their mean barriers by up to 0.7 eV, and the standard errors leave that out.", "A stack has a gap if r²SCAN gives it over 0.3 eV at its one k-point. The others are averaged in, and the mean is unsound if they are the majority.", "By our own rule, a cell is partly crystallised if its cations' strongest Bragg peak is over half a perfect crystal's. Glassy ones have 0.15 to 0.4 of it, and some lie between.", "The hybrid's gaps of these glasses can miss those of real films by about 2 eV either way. Silica's is 9.9 eV against a measured 8.9 (Afanas'ev and Stesmans, 2000)."], "this_stack": {"electron_barrier_ev": 3.386, "hole_barrier_ev": 4.166, "r2scan_gap_at_one_k_point_ev": 1.82}, "mean_of_all_stacks": {"electron_barrier_ev": 3.597, "hole_barrier_ev": 3.955, "percent_with_a_gap": 90.0}, "partly_crystallised": false, "strongest_bragg_peak_of_the_cations": 0.108, "mean_atom_of_the_channel_faces": {"bonds_to_insulator_anions": 2.0, "bonds_to_insulator_cations": 0.0, "bonds_along_the_face": 0.0, "share_with_under_four_bonds": 0.062}, "largest_force_left_ev_angstrom": 0.063, "quench_ps": 14.7, "structure_from_learned_potential": {"lattice_angstrom": [[11.336, 0.0, 0.0], [0.0, 11.336, 0.0], [0.0, 0.0, 33.428]], "sites_fractional": [["Ga", 0.9913, 0.0008, 0.4283], ["Ga", 0.2674, 0.2785, 0.4208], ["Ga", 0.0017, 0.4974, 0.4098], ["Ga", 0.2122, 0.7101, 0.4258], ["Ga", 0.5217, 0.0176, 0.4245], ["Ga", 0.7172, 0.2291, 0.426], ["Ga", 0.4972, 0.4934, 0.4199], ["Ga", 0.7849, 0.7761, 0.4311], ["As", 0.1337, 0.375, 0.3739], ["As", 0.3778, 0.1288, 0.3828], ["As", 0.1227, 0.8745, 0.3864], ["As", 0.3728, 0.6307, 0.3834], ["As", 0.6228, 0.3694, 0.3797], ["As", 0.8717, 0.1278, 0.3848], ["As", 0.6362, 0.8769, 0.3851], ["As", 0.8688, 0.6361, 0.3805], ["Ga", 0.9982, 0.2455, 0.3391], ["Ga", 0.2513, 0.001, 0.3415], ["Ga", 0.0011, 0.7536, 0.3395], ["Ga", 0.2558, 0.5064, 0.3369], ["Ga", 0.4974, 0.2482, 0.338], ["Ga", 0.7519, 0.0015, 0.3404], ["Ga", 0.506, 0.7565, 0.3412], ["Ga", 0.7473, 0.501, 0.3395], ["As", 0.125, 0.125, 0.2967], ["As", 0.375, 0.375, 0.2967], ["As", 0.125, 0.625, 0.2967], ["As", 0.375, 0.875, 0.2967], ["As", 0.625, 0.125, 0.2967], ["As", 0.875, 0.375, 0.2967], ["As", 0.625, 0.625, 0.2967], ["As", 0.875, 0.875, 0.2967], ["Ga", 0.0, 0.0, 0.2543], ["Ga", 0.25, 0.25, 0.2543], ["Ga", 0.0, 0.5, 0.2543], ["Ga", 0.25, 0.75, 0.2543], ["Ga", 0.5, 0.0, 0.2543], ["Ga", 0.75, 0.25, 0.2543], ["Ga", 0.5, 0.5, 0.2543], ["Ga", 0.75, 0.75, 0.2543], ["As", 0.125, 0.375, 0.212], ["As", 0.375, 0.125, 0.212], ["As", 0.125, 0.875, 0.212], ["As", 0.375, 0.625, 0.212], ["As", 0.625, 0.375, 0.212], ["As", 0.875, 0.125, 0.212], ["As", 0.625, 0.875, 0.212], ["As", 0.875, 0.625, 0.212], ["Ga", 0.0, 0.25, 0.1696], ["Ga", 0.25, 0.0, 0.1696], ["Ga", 0.0, 0.75, 0.1696], ["Ga", 0.25, 0.5, 0.1696], ["Ga", 0.5, 0.25, 0.1696], ["Ga", 0.75, 0.0, 0.1696], ["Ga", 0.5, 0.75, 0.1696], ["Ga", 0.75, 0.5, 0.1696], ["As", 0.125, 0.125, 0.1272], ["As", 0.375, 0.375, 0.1272], ["As", 0.125, 0.625, 0.1272], ["As", 0.375, 0.875, 0.1272], ["As", 0.625, 0.125, 0.1272], ["As", 0.875, 0.375, 0.1272], ["As", 0.625, 0.625, 0.1272], ["As", 0.875, 0.875, 0.1272], ["Ga", 0.0061, 0.9918, 0.0858], ["Ga", 0.2543, 0.2451, 0.0827], ["Ga", 0.0029, 0.4984, 0.0844], ["Ga", 0.2552, 0.7448, 0.0869], ["Ga", 0.4957, 0.0023, 0.0851], ["Ga", 0.7488, 0.2512, 0.0856], ["Ga", 0.5, 0.4969, 0.0843], ["Ga", 0.7594, 0.7439, 0.0851], ["As", 0.1309, 0.3763, 0.0413], ["As", 0.3794, 0.1207, 0.0369], ["As", 0.1309, 0.8626, 0.0448], ["As", 0.3725, 0.6226, 0.0436], ["As", 0.6219, 0.37, 0.0425], ["As", 0.8821, 0.1218, 0.046], ["As", 0.631, 0.8751, 0.0477], ["As", 0.8793, 0.6184, 0.0402], ["Ga", 0.9799, 0.2686, 0.006], ["Ga", 0.2481, 0.9859, 0.0002], ["Ga", 0.0302, 0.7211, 0.0009], ["Ga", 0.2395, 0.5152, 0.9973], ["Ga", 0.5261, 0.2334, 0.9945], ["Ga", 0.717, 0.0364, 0.0123], ["Ga", 0.5175, 0.7406, 0.0087], ["Ga", 0.7603, 0.4782, 0.0006], ["O", 0.1273, 0.6115, 0.974], ["O", 0.4238, 0.9457, 0.4609], ["O", 0.7093, 0.4997, 0.948], ["B", 0.2798, 0.8717, 0.657], ["O", 0.5896, 0.4281, 0.5606], ["O", 0.2798, 0.643, 0.76], ["B", 0.1875, 0.7223, 0.8595], ["O", 0.9967, 0.7873, 0.9513], ["B", 0.0874, 0.2688, 0.5498], ["O", 0.3336, 0.4111, 0.7797], ["O", 0.5517, 0.657, 0.5141], ["O", 0.6986, 0.4932, 0.7574], ["O", 0.3394, 0.4594, 0.9601], ["Sc", 0.3944, 0.78, 0.7903], ["B", 0.626, 0.5847, 0.9531], ["B", 0.3748, 0.3639, 0.9388], ["O", 0.9266, 0.4759, 0.8065], ["O", 0.4917, 0.2825, 0.7988], ["B", 0.9854, 0.4478, 0.517], ["O", 0.9998, 0.3438, 0.536], ["O", 0.4366, 0.9501, 0.7682], ["B", 0.8619, 0.534, 0.5999], ["B", 0.0818, 0.6246, 0.4828], ["O", 0.2577, 0.747, 0.828], ["B", 0.8253, 0.7587, 0.7122], ["B", 0.4395, 0.6396, 0.908], ["O", 0.3221, 0.1127, 0.5662], ["O", 0.3556, 0.7191, 0.9212], ["B", 0.6492, 0.4756, 0.5905], ["O", 0.57, 0.8564, 0.6953], ["O", 0.7488, 0.6819, 0.7312], ["B", 0.9743, 0.8227, 0.4896], ["O", 0.1502, 0.2442, 0.873], ["O", 0.7737, 0.4558, 0.5874], ["O", 0.0158, 0.7158, 0.6332], ["B", 0.0541, 0.1734, 0.881], ["O", 0.2009, 0.694, 0.4873], ["O", 0.9068, 0.8784, 0.4579], ["O", 0.5832, 0.1438, 0.7548], ["O", 0.3344, 0.5494, 0.7004], ["B", 0.3589, 0.4194, 0.4868], ["O", 0.5516, 0.2229, 0.5228], ["O", 0.6661, 0.8755, 0.6324], ["B", 0.0157, 0.5369, 0.7894], ["O", 0.4825, 0.3533, 0.7325], ["O", 0.5059, 0.2847, 0.6668], ["B", 0.7509, 0.873, 0.6026], ["O", 0.4147, 0.6016, 0.6204], ["O", 0.7249, 0.1674, 0.5517], ["O", 0.6125, 0.5296, 0.6244], ["O", 0.2111, 0.6609, 0.6214], ["O", 0.3745, 0.1824, 0.7112], ["Sc", 0.48, 0.0241, 0.7143], ["O", 0.5164, 0.8298, 0.5539], ["O", 0.071, 0.075, 0.9051], ["B", 0.8686, 0.3968, 0.6972], ["B", 0.4304, 0.3498, 0.7713], ["O", 0.6285, 0.6371, 0.9902], ["O", 0.6269, 0.1161, 0.4467], ["O", 0.4636, 0.2915, 0.9493], ["Sc", 0.0998, 0.9085, 0.9279], ["O", 0.8675, 0.8502, 0.6107], ["O", 0.7155, 0.8956, 0.5649], ["O", 0.83, 0.5135, 0.7011], ["B", 0.2986, 0.6425, 0.5067], ["Sc", 0.2091, 0.4738, 0.7353], ["O", 0.2649, 0.8838, 0.9532], ["O", 0.9438, 0.7441, 0.7111], ["O", 0.8272, 0.4199, 0.8727], ["B", 0.0945, 0.8838, 0.5526], ["O", 0.1279, 0.1058, 0.736], ["O", 0.1214, 0.1817, 0.5243], ["O", 0.0225, 0.2362, 0.7793], ["O", 0.9076, 0.3953, 0.437], ["O", 0.9798, 0.4662, 0.9169], ["O", 0.0099, 0.218, 0.9536], ["O", 0.1708, 0.8656, 0.6406], ["B", 0.2509, 0.0293, 0.5482], ["O", 0.7805, 0.8531, 0.6916], ["B", 0.1201, 0.1787, 0.4825], ["B", 0.4505, 0.274, 0.7025], ["O", 0.9734, 0.4996, 0.6013], ["O", 0.8579, 0.3543, 0.9834], ["B", 0.1263, 0.7678, 0.6166], ["B", 0.0872, 0.2115, 0.747], ["O", 0.9865, 0.6375, 0.7685], ["O", 0.5704, 0.0869, 0.669], ["O", 0.127, 0.28, 0.5874], ["O", 0.4586, 0.6161, 0.8053], ["O", 0.1025, 0.5901, 0.4401], ["O", 0.8277, 0.6483, 0.6093], ["B", 0.5285, 0.1662, 0.7906], ["Sc", 0.2196, 0.1129, 0.6873], ["O", 0.6199, 0.5612, 0.8477], ["O", 0.4341, 0.7282, 0.7258], ["O", 0.4575, 0.8368, 0.9704], ["Sc", 0.6781, 0.3061, 0.7494], ["B", 0.2311, 0.2599, 0.9041], ["O", 0.6011, 0.5619, 0.4537], ["O", 0.17, 0.6036, 0.8681], ["Sc", 0.8844, 0.3228, 0.924], ["B", 0.6026, 0.9136, 0.5516], ["O", 0.3165, 0.3421, 0.9019], ["B", 0.1645, 0.264, 0.6261], ["B", 0.5207, 0.1738, 0.6481], ["B", 0.1074, 0.1382, 0.946], ["O", 0.025, 0.8905, 0.5182], ["O", 0.7532, 0.3104, 0.8031], ["O", 0.8099, 0.3054, 0.7127], ["B", 0.3734, 0.0186, 0.4877], ["O", 0.2764, 0.1984, 0.6307], ["B", 0.5129, 0.7473, 0.695], ["B", 0.4811, 0.9696, 0.8073], ["Sc", 0.7459, 0.4869, 0.8186], ["O", 0.0734, 0.0843, 0.4639], ["O", 0.102, 0.7854, 0.575], ["O", 0.5544, 0.6607, 0.6715], ["O", 0.3776, 0.3959, 0.4455], ["O", 0.291, 0.9769, 0.5137], ["B", 0.62, 0.6515, 0.4801], ["O", 0.2163, 0.1975, 0.939], ["O", 0.1142, 0.0435, 0.9738], ["O", 0.5429, 0.6169, 0.9259], ["B", 0.676, 0.863, 0.6722], ["Sc", 0.2811, 0.5578, 0.8193], ["B", 0.0778, 0.3174, 0.6778], ["B", 0.4795, 0.7338, 0.533], ["O", 0.1547, 0.982, 0.5659], ["B", 0.757, 0.5607, 0.73], ["O", 0.4728, 0.1562, 0.6107], ["B", 0.8995, 0.5088, 0.8875], ["O", 0.5714, 0.0197, 0.5358], ["O", 0.4185, 0.5866, 0.8712], ["O", 0.906, 0.6228, 0.879], ["O", 0.7058, 0.7337, 0.4753], ["O", 0.5083, 0.0833, 0.8189], ["O", 0.9433, 0.2102, 0.8725], ["B", 0.8413, 0.3954, 0.4697], ["Sc", 0.0781, 0.5385, 0.6447], ["O", 0.7473, 0.3195, 0.4731], ["B", 0.9058, 0.7384, 0.6174], ["O", 0.3287, 0.5299, 0.4982], ["Sc", 0.9206, 0.299, 0.8195], ["Sc", 0.7176, 0.3354, 0.5361], ["O", 0.3174, 0.9633, 0.6812], ["O", 0.3609, 0.7823, 0.6497], ["B", 0.3633, 0.8117, 0.9479], ["B", 0.3552, 0.157, 0.602], ["O", 0.1673, 0.3792, 0.6518], ["B", 0.4391, 0.2282, 0.5079], ["O", 0.3901, 0.1408, 0.4859], ["O", 0.128, 0.4952, 0.7912], ["O", 0.0842, 0.2054, 0.6566], ["O", 0.4841, 0.8738, 0.8303], ["Sc", 0.0521, 0.6401, 0.9143], ["B", 0.6213, 0.1295, 0.5375], ["B", 0.3283, 0.6795, 0.6304], ["O", 0.9729, 0.3888, 0.6761], ["O", 0.0721, 0.5242, 0.5081], ["O", 0.6413, 0.1295, 0.979], ["O", 0.1739, 0.2704, 0.4639], ["O", 0.1257, 0.7985, 0.8834], ["B", 0.5234, 0.5964, 0.6382], ["O", 0.3819, 0.3343, 0.5136], ["O", 0.8643, 0.4599, 0.5046], ["B", 0.0071, 0.6542, 0.7284], ["O", 0.1223, 0.3096, 0.7202], ["B", 0.5088, 0.5892, 0.8413], ["B", 0.3508, 0.6353, 0.7268], ["O", 0.0831, 0.5843, 0.7073], ["O", 0.3595, 0.7147, 0.5315], ["O", 0.9857, 0.7049, 0.4857]]}, "structure_after_r2scan": {"lattice_angstrom": [[11.336, 0.0, 0.0], [0.0, 11.336, 0.0], [0.0, 0.0, 33.428]], "sites_fractional": [["Ga", 0.9969, 0.0032, 0.4259], ["Ga", 0.2704, 0.2833, 0.4218], ["Ga", 0.0038, 0.4997, 0.4089], ["Ga", 0.2149, 0.7124, 0.4254], ["Ga", 0.5225, 0.0193, 0.4233], ["Ga", 0.7159, 0.2296, 0.4238], ["Ga", 0.4995, 0.4954, 0.4192], ["Ga", 0.791, 0.7814, 0.4304], ["As", 0.1358, 0.3752, 0.3742], ["As", 0.3772, 0.1315, 0.383], ["As", 0.1249, 0.8734, 0.3854], ["As", 0.3738, 0.6316, 0.3833], ["As", 0.6213, 0.3697, 0.3786], ["As", 0.8726, 0.1291, 0.3843], ["As", 0.6379, 0.8774, 0.3848], ["As", 0.8691, 0.6372, 0.3804], ["Ga", 0.999, 0.2466, 0.339], ["Ga", 0.252, 0.0018, 0.3413], ["Ga", 0.0016, 0.7533, 0.3391], ["Ga", 0.2569, 0.5072, 0.3369], ["Ga", 0.4966, 0.2477, 0.3375], ["Ga", 0.7527, 0.0021, 0.34], ["Ga", 0.5069, 0.757, 0.3411], ["Ga", 0.748, 0.5016, 0.3394], ["As", 0.125, 0.125, 0.2967], ["As", 0.375, 0.375, 0.2967], ["As", 0.125, 0.625, 0.2967], ["As", 0.375, 0.875, 0.2967], ["As", 0.625, 0.125, 0.2967], ["As", 0.875, 0.375, 0.2967], ["As", 0.625, 0.625, 0.2967], ["As", 0.875, 0.875, 0.2967], ["Ga", 0.0, 0.0, 0.2543], ["Ga", 0.25, 0.25, 0.2543], ["Ga", 0.0, 0.5, 0.2543], ["Ga", 0.25, 0.75, 0.2543], ["Ga", 0.5, 0.0, 0.2543], ["Ga", 0.75, 0.25, 0.2543], ["Ga", 0.5, 0.5, 0.2543], ["Ga", 0.75, 0.75, 0.2543], ["As", 0.125, 0.375, 0.212], ["As", 0.375, 0.125, 0.212], ["As", 0.125, 0.875, 0.212], ["As", 0.375, 0.625, 0.212], ["As", 0.625, 0.375, 0.212], ["As", 0.875, 0.125, 0.212], ["As", 0.625, 0.875, 0.212], ["As", 0.875, 0.625, 0.212], ["Ga", 0.0, 0.25, 0.1696], ["Ga", 0.25, 0.0, 0.1696], ["Ga", 0.0, 0.75, 0.1696], ["Ga", 0.25, 0.5, 0.1696], ["Ga", 0.5, 0.25, 0.1696], ["Ga", 0.75, 0.0, 0.1696], ["Ga", 0.5, 0.75, 0.1696], ["Ga", 0.75, 0.5, 0.1696], ["As", 0.125, 0.125, 0.1272], ["As", 0.375, 0.375, 0.1272], ["As", 0.125, 0.625, 0.1272], ["As", 0.375, 0.875, 0.1272], ["As", 0.625, 0.125, 0.1272], ["As", 0.875, 0.375, 0.1272], ["As", 0.625, 0.625, 0.1272], ["As", 0.875, 0.875, 0.1272], ["Ga", 0.0044, 0.9935, 0.0857], ["Ga", 0.2524, 0.2466, 0.0824], ["Ga", 0.0015, 0.4992, 0.084], ["Ga", 0.2533, 0.7464, 0.0865], ["Ga", 0.4942, 0.0034, 0.0846], ["Ga", 0.7467, 0.2525, 0.0854], ["Ga", 0.4978, 0.4984, 0.0843], ["Ga", 0.7573, 0.7456, 0.085], ["As", 0.1282, 0.3767, 0.0403], ["As", 0.3752, 0.1209, 0.036], ["As", 0.1271, 0.8635, 0.0441], ["As", 0.3685, 0.6221, 0.0428], ["As", 0.617, 0.3695, 0.0422], ["As", 0.8788, 0.1223, 0.0455], ["As", 0.6289, 0.8762, 0.0465], ["As", 0.8751, 0.6189, 0.0398], ["Ga", 0.974, 0.2706, 0.0057], ["Ga", 0.2411, 0.9878, 0.9992], ["Ga", 0.0252, 0.7222, 0.0007], ["Ga", 0.2339, 0.5165, 0.996], ["Ga", 0.5205, 0.2335, 0.9938], ["Ga", 0.7136, 0.0389, 0.0114], ["Ga", 0.512, 0.7423, 0.0081], ["Ga", 0.7522, 0.4809, 0.0007], ["O", 0.119, 0.6112, 0.973], ["O", 0.4229, 0.9477, 0.4594], ["O", 0.7005, 0.497, 0.9474], ["B", 0.264, 0.8629, 0.6553], ["O", 0.586, 0.4462, 0.5512], ["O", 0.2569, 0.6302, 0.7575], ["B", 0.1707, 0.7176, 0.8591], ["O", 0.9879, 0.7883, 0.9509], ["B", 0.0786, 0.2618, 0.5471], ["O", 0.3035, 0.3976, 0.7814], ["O", 0.5077, 0.6904, 0.4881], ["O", 0.6747, 0.4808, 0.7552], ["O", 0.3334, 0.4613, 0.9583], ["Sc", 0.369, 0.7655, 0.7871], ["B", 0.6173, 0.583, 0.952], ["B", 0.3695, 0.3645, 0.9378], ["O", 0.8998, 0.4663, 0.8018], ["O", 0.4535, 0.2603, 0.8009], ["B", 0.9829, 0.45, 0.5153], ["O", 0.0007, 0.3444, 0.5326], ["O", 0.4144, 0.9362, 0.767], ["B", 0.8488, 0.5255, 0.5985], ["B", 0.0803, 0.6289, 0.4817], ["O", 0.2338, 0.7371, 0.8253], ["B", 0.8002, 0.7471, 0.7101], ["B", 0.4307, 0.6404, 0.9077], ["O", 0.3191, 0.1143, 0.565], ["O", 0.3482, 0.7205, 0.9211], ["B", 0.6375, 0.4774, 0.585], ["O", 0.5446, 0.8445, 0.6924], ["O", 0.7245, 0.6687, 0.7285], ["B", 0.9762, 0.8289, 0.4879], ["O", 0.1388, 0.2495, 0.8732], ["O", 0.761, 0.4479, 0.5859], ["O", 0.0015, 0.7064, 0.6319], ["B", 0.0438, 0.1768, 0.8808], ["O", 0.1986, 0.6958, 0.4877], ["O", 0.9091, 0.8855, 0.4568], ["O", 0.5577, 0.1344, 0.755], ["O", 0.3073, 0.5344, 0.6982], ["B", 0.3557, 0.4214, 0.4883], ["O", 0.5489, 0.2235, 0.5222], ["O", 0.6472, 0.8686, 0.6306], ["B", 0.9907, 0.5312, 0.7878], ["O", 0.4549, 0.342, 0.7358], ["O", 0.4956, 0.2762, 0.6713], ["B", 0.7384, 0.8694, 0.6029], ["O", 0.3962, 0.5918, 0.6173], ["O", 0.7277, 0.1679, 0.5461], ["O", 0.5947, 0.5217, 0.6198], ["O", 0.1948, 0.6542, 0.6184], ["O", 0.3525, 0.1713, 0.7105], ["Sc", 0.4584, 0.0117, 0.7137], ["O", 0.5315, 0.8193, 0.5451], ["O", 0.0623, 0.077, 0.9039], ["B", 0.8463, 0.3837, 0.6952], ["B", 0.3997, 0.3338, 0.7738], ["O", 0.6205, 0.6365, 0.9888], ["O", 0.6278, 0.1173, 0.446], ["O", 0.4589, 0.2927, 0.9483], ["Sc", 0.0899, 0.9103, 0.9272], ["O", 0.852, 0.8418, 0.6133], ["O", 0.714, 0.9, 0.565], ["O", 0.8063, 0.5001, 0.6988], ["B", 0.2927, 0.642, 0.5079], ["Sc", 0.1848, 0.463, 0.7357], ["O", 0.2563, 0.8863, 0.9518], ["O", 0.9185, 0.7319, 0.708], ["O", 0.8122, 0.4185, 0.8707], ["B", 0.0916, 0.8841, 0.5517], ["O", 0.103, 0.0966, 0.7337], ["O", 0.1106, 0.1734, 0.5217], ["O", 0.9998, 0.2285, 0.7779], ["O", 0.9114, 0.3965, 0.4366], ["O", 0.9612, 0.4676, 0.9164], ["O", 0.9985, 0.2189, 0.9528], ["O", 0.1537, 0.8567, 0.6403], ["B", 0.2513, 0.0278, 0.5471], ["O", 0.7545, 0.8442, 0.6912], ["B", 0.1249, 0.1796, 0.4802], ["B", 0.4297, 0.2637, 0.705], ["O", 0.9608, 0.4914, 0.5996], ["O", 0.8516, 0.3572, 0.9837], ["B", 0.1096, 0.7614, 0.615], ["B", 0.0628, 0.2025, 0.7453], ["O", 0.9635, 0.6317, 0.7665], ["O", 0.5529, 0.0766, 0.6697], ["O", 0.1105, 0.2663, 0.5858], ["O", 0.4317, 0.6019, 0.8037], ["O", 0.103, 0.5948, 0.4392], ["O", 0.8138, 0.6393, 0.6084], ["B", 0.5027, 0.1505, 0.7912], ["Sc", 0.1978, 0.1021, 0.6856], ["O", 0.6031, 0.5692, 0.8435], ["O", 0.4095, 0.7145, 0.7221], ["O", 0.4476, 0.8392, 0.9707], ["Sc", 0.6559, 0.2959, 0.748], ["B", 0.2214, 0.263, 0.9039], ["O", 0.6182, 0.5661, 0.4472], ["O", 0.1553, 0.5994, 0.8691], ["Sc", 0.8685, 0.3231, 0.925], ["B", 0.6071, 0.9121, 0.5464], ["O", 0.3105, 0.3409, 0.9009], ["B", 0.1465, 0.2526, 0.6246], ["B", 0.507, 0.1686, 0.6503], ["B", 0.0972, 0.1403, 0.9455], ["O", 0.0287, 0.8968, 0.5163], ["O", 0.7271, 0.3017, 0.8023], ["O", 0.7885, 0.2927, 0.7116], ["B", 0.3727, 0.0204, 0.486], ["O", 0.2602, 0.189, 0.6299], ["B", 0.4893, 0.7348, 0.6916], ["B", 0.4623, 0.9503, 0.8061], ["Sc", 0.7235, 0.4791, 0.8176], ["O", 0.0942, 0.0874, 0.4568], ["O", 0.0842, 0.7854, 0.5741], ["O", 0.5343, 0.6485, 0.6685], ["O", 0.3805, 0.4026, 0.4471], ["O", 0.2916, 0.9777, 0.5126], ["B", 0.6145, 0.6658, 0.47], ["O", 0.2056, 0.2017, 0.9389], ["O", 0.1055, 0.0452, 0.973], ["O", 0.5354, 0.6147, 0.9241], ["B", 0.6525, 0.854, 0.6704], ["Sc", 0.2572, 0.547, 0.8204], ["B", 0.0556, 0.3066, 0.6756], ["B", 0.4685, 0.7447, 0.5218], ["O", 0.1592, 0.9761, 0.566], ["B", 0.733, 0.5474, 0.7276], ["O", 0.4612, 0.1599, 0.6123], ["B", 0.8841, 0.5081, 0.8859], ["O", 0.5743, 0.0182, 0.5309], ["O", 0.4048, 0.5888, 0.8708], ["O", 0.8939, 0.6211, 0.8761], ["O", 0.7081, 0.7392, 0.4742], ["O", 0.4913, 0.0622, 0.8185], ["O", 0.9326, 0.2124, 0.8719], ["B", 0.84, 0.3987, 0.4679], ["Sc", 0.0646, 0.53, 0.6431], ["O", 0.7445, 0.3243, 0.4703], ["B", 0.8905, 0.7298, 0.6174], ["O", 0.3175, 0.5272, 0.5016], ["Sc", 0.897, 0.2909, 0.8184], ["Sc", 0.7137, 0.3373, 0.5319], ["O", 0.3001, 0.953, 0.6801], ["O", 0.3457, 0.7752, 0.646], ["B", 0.3547, 0.8135, 0.9477], ["B", 0.3449, 0.1559, 0.6019], ["O", 0.1465, 0.3678, 0.6501], ["B", 0.4357, 0.2289, 0.5074], ["O", 0.3884, 0.1427, 0.4845], ["O", 0.103, 0.4911, 0.7914], ["O", 0.0652, 0.1937, 0.6546], ["O", 0.466, 0.8512, 0.8276], ["Sc", 0.0357, 0.6403, 0.9146], ["B", 0.6229, 0.1289, 0.5333], ["B", 0.3118, 0.6722, 0.6268], ["O", 0.9494, 0.3755, 0.6734], ["O", 0.0669, 0.5295, 0.5073], ["O", 0.6402, 0.1344, 0.9783], ["O", 0.1785, 0.2779, 0.4657], ["O", 0.1139, 0.7965, 0.8829], ["B", 0.5055, 0.5868, 0.6345], ["O", 0.3779, 0.3332, 0.5142], ["O", 0.8614, 0.4612, 0.5034], ["B", 0.9828, 0.6441, 0.7263], ["O", 0.0982, 0.3005, 0.7184], ["B", 0.4888, 0.5881, 0.8395], ["B", 0.3262, 0.6215, 0.724], ["O", 0.059, 0.5726, 0.7058], ["O", 0.3562, 0.7134, 0.533], ["O", 0.9851, 0.7111, 0.484]]}, "definitions": "The barrier for holes is the channel's valence edge less the insulator's, and that for electrons is the insulator's conduction edge less the channel's. By our own rule, the glass's valence edge passes over one filled level for every 20 anions, which in oxides usually puts it 0.2 to 0.7 eV under the highest, and with nitrogen can put it further. Its conduction edge passes over up to as many empty levels that are spread over fewer than ten atoms.", "run_times": ["r²SCAN and HSE06 on the channel's crystal in our DFT code (8 atoms): 46 s on 16 vCPUs (Intel Xeon).", "melt, quench and vibrations of the glass with PET-MAD, 6 runs (125 atoms): 2,431 to 2,560 s each on 4 vCPUs (AMD EPYC).", "r²SCAN relaxation of the glass in our DFT code, 6 runs (125 atoms): 290 to 943 s each on 16 vCPUs (AMD EPYC).", "levels of the glass in our DFT code, once with HSE06 and twice with dielectric-dependent PBE0, 6 runs (125 atoms): 259 to 428 s each on 16 vCPUs (AMD EPYC, Intel Xeon).", "melt and quench of the insulator on the channel with PET-MAD, 10 runs (260 atoms): 1,146 to 5,089 s each on 16 vCPUs (AMD EPYC).", "r²SCAN relaxation of the stack in our DFT code, 10 runs (260 atoms): 197 to 626 s each on 16 vCPUs (AMD EPYC, Intel Xeon)."]}